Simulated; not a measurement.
{"material": "ZrOs on SiGe(110)", "family": "metallic compounds on silicon and germanium", "design": {"semiconductor": "SiGe", "face": "(110)", "contact": "ZrOs"}, "name": "ZrOs on SiGe(110)", "semiconductor": "SiGe", "semiconductor_face": "(110)", "contact": "ZrOs", "contact_structure": "relaxed from COD 1523503", "contact_space_group": "Pm-3m", "spin": "none, so any magnetic order is left out", "terminating_element": null, "segregated_element": null, "method": "Periodic cells of alternating semiconductor and contact, each with two interfaces and its own orientation of the contact, which takes the strain. The learned potential PET-MAD chose each cell's endings and arrangement. Our DFT code then relaxed all but the semiconductor's middle in r²SCAN (PAW, 480 eV). A barrier joins r²SCAN's Fermi level to the bulk's HSE06 band edges through the electrostatic potential in that middle, with spin–orbit coupling in the valence edge. It and the interface energy are means of the cell's two interfaces. The interface energy is against the bulk semiconductor and the strained contact, whose strain energy is the learned potential's, at the chemical potentials given, which are in the middle of any range that is left free, and against the pure element for any added atoms. That with no reservoir has each cell at the potentials that favour it least, of those that the two crystals allow. A relaxation has settled once its forces are under 0.12 eV/Å and the next step promises under 0.03 eV, or once they are under 0.35 eV/Å and two steps have gained under 0.03 eV.", "check_against_measurements": {"summary": "This method failed its comparison with measurements on such contacts. Against published barriers of 12 compound contacts on Si and Ge, half of them sputtered nitrides and most with one reading, it was 0.30 eV off (root mean square). The difference between two contacts was 0.36 eV off, which is worse than the 0.26 eV of predicting none, and had the right sign in only 7 of 18 pairs that differ by 0.2 eV or more. Three of the nitrides, including the worst miss, had an amorphous layer at the interface, which the calculation lacks, but it fails without them too. SiGe and interface energies are unchecked. So these values are this method's, and aren't known to be a real contact's.", "properties": {}}, "notes": ["every interface is clean and at 0 K; the search lets the outer 3 to 4 Å of each crystal mix, which for a reactive metal can take up most or all of the contact, as that may be only 11 Å thick", "the search is short and can miss the lowest arrangement, and the barriers have no image lowering or band bending", "the k-mesh is shifted to leave out the zone's centre, so states at a band's very edge aren't sampled; a negative barrier means that the Fermi level lies in the band, and its size is rough", "VASP supplied the band edges' small steps from the k-mesh to the true extrema, and the spin–orbit shift", "SiGe is an ordered crystal, which stands for the alloy with equal parts"], "caution": "Some of these results are doubtful; see the notes after them.", "electron_barrier_eV": 0.35, "hole_barrier_eV": 0.69, "hse06_band_gap_eV": 1.03, "interface_energy_J_per_m2": 0.33, "interface_energy_with_no_reservoir_J_per_m2": 1.04, "values_are": "means over the cells", "cells_without_a_result": 0, "barrier_standard_error_eV": 0.14, "barrier_standard_error_is": "from the 0.14 eV by which such a contact's cells usually scatter", "chemical_potentials_against_the_elements_eV": {"Si": 0.01, "Ge": 0.01, "Zr": -0.63, "Os": -0.63}, "cells": [{"contact_face": "(110)", "contact_strains_percent": [-2.2, -2.2], "area_angstrom2": 43.5, "formula": "Ge27Os14Si26Zr20", "electron_barrier_eV": 0.35, "hole_barrier_eV": 0.69, "interface_energy_J_per_m2": 0.33, "rough_electron_barriers_at_the_semiconductors_upper_and_lower_faces_from_the_field_in_its_middle_eV": [0.41, 0.28], "depth_of_the_deepest_atom_whose_bonding_differs_from_the_bulks_angstrom": 4.1, "k_mesh": [6, 4, 1], "largest_force_eV_per_angstrom": 0.059, "relaxation_settled": true, "thickest_mixed_layer_angstrom": 2.7, "contact_atoms": 34, "contact_atoms_over_3.6_angstrom_from_the_semiconductors": 12, "structure_from_the_learned_potential": {"lattice_angstrom": [[0.0, 5.545, 0.0], [-7.841, 0.0, 0.0], [3.674, -2.589, 38.777]], "species": ["Os", "Os", "Zr", "Zr", "Zr", "Os", "Si", "Ge", "Os", "Zr", "Zr", "Zr", "Zr", "Ge", "Si", "Ge", "Si", "Ge", "Ge", "Ge", "Si", "Si", "Si", "Si", "Ge", "Ge", "Si", "Si", "Ge", "Ge", "Si", "Si", "Ge", "Ge", "Si", "Si", "Ge", "Ge", "Si", "Si", "Ge", "Ge", "Si", "Si", "Ge", "Ge", "Si", "Si", "Ge", "Ge", "Si", "Si", "Ge", "Ge", "Ge", "Si", "Ge", "Si", "Si", "Ge", "Ge", "Zr", "Si", "Zr", "Zr", "Zr", "Os", "Ge", "Si", "Zr", "Os", "Os", "Os", "Zr", "Zr", "Zr", "Zr", "Zr", "Os", "Os", "Os", "Zr", "Zr", "Zr", "Os", "Os", "Os"], "cartesian_positions_angstrom": [[-4.84, 3.022, -17.109], [-7.364, 1.248, -17.093], [-2.161, 2.081, -16.976], [-7.368, 3.992, -16.975], [-4.77, 0.26, -16.894], [-2.138, 4.881, -16.937], [-0.428, 0.466, -15.04], [-3.651, 3.481, -15.008], [-6.032, 1.751, -14.631], [-0.984, 3.284, -14.315], [-3.134, 0.642, -14.092], [-5.961, 4.571, -13.993], [-7.754, 1.124, -12.346], [-5.0, 2.148, -12.372], [-1.935, 4.748, -12.282], [-2.454, 2.412, -11.958], [-4.227, 4.599, -11.858], [-7.503, 3.942, -11.662], [-5.829, 1.434, -9.888], [-1.968, 1.325, -9.776], [-7.767, 5.502, -9.785], [-3.968, 5.51, -9.74], [-5.888, 2.78, -7.893], [-1.952, 2.774, -7.864], [-7.835, 4.16, -7.804], [-3.923, 4.13, -7.812], [-3.917, 0.002, -5.878], [0.002, 0.017, -5.864], [-5.877, 1.391, -5.909], [-1.956, 1.394, -5.889], [-1.96, 2.772, -3.921], [-5.881, 2.772, -3.921], [-3.921, 4.158, -3.921], [0.0, 4.158, -3.921], [0.0, 0.0, -1.96], [-3.921, 0.0, -1.96], [-1.96, 1.386, -1.96], [-5.881, 1.386, -1.96], [-5.881, 2.772, 0.0], [-1.96, 2.772, 0.0], [0.0, 4.158, 0.0], [-3.921, 4.158, 0.0], [-3.921, 0.0, 1.96], [0.0, 0.0, 1.96], [-5.881, 1.386, 1.96], [-1.96, 1.386, 1.96], [-1.96, 2.772, 3.921], [-5.881, 2.772, 3.921], [-3.921, 4.158, 3.921], [0.0, 4.158, 3.921], [0.013, 0.057, 5.81], [-3.942, -0.026, 5.932], [-1.994, 1.368, 5.865], [-5.858, 1.416, 5.933], [-7.813, 4.175, 7.684], [-2.048, 2.797, 7.801], [-3.919, 4.281, 8.006], [-5.787, 2.73, 7.996], [-0.212, 5.689, 9.61], [-2.382, 1.442, 9.715], [-5.529, 1.099, 10.02], [-7.794, 2.887, 10.103], [-5.226, 3.64, 10.584], [-2.557, 4.4, 10.568], [-7.038, 5.307, 12.161], [-3.554, 1.891, 12.245], [-6.394, 2.456, 12.478], [-4.335, 4.742, 12.555], [-0.984, 3.096, 12.768], [-2.379, 5.065, 14.491], [-5.048, 0.502, 14.669], [-7.658, 4.139, 14.716], [-2.376, 2.296, 14.745], [-7.664, 1.366, 14.735], [-5.026, 3.249, 14.766], [-1.106, 3.228, 17.063], [-6.327, 5.081, 17.087], [-3.706, 1.35, 17.041], [-1.105, 0.436, 17.044], [-6.332, 2.3, 17.062], [-3.708, 4.147, 17.02], [-7.63, 1.383, 19.44], [-5.025, 3.21, 19.41], [-2.399, 5.066, 19.366], [-7.634, 4.137, 19.457], [-5.019, 0.447, 19.444], [-2.411, 2.304, 19.431]]}, "structure_relaxed_in_r2scan": {"lattice_angstrom": [[0.0, 5.545, 0.0], [-7.841, 0.0, 0.0], [3.623, -2.493, 38.705]], "species": ["Os", "Os", "Zr", "Zr", "Zr", "Os", "Si", "Ge", "Os", "Zr", "Zr", "Zr", "Zr", "Ge", "Si", "Ge", "Si", "Ge", "Ge", "Ge", "Si", "Si", "Si", "Si", "Ge", "Ge", "Si", "Si", "Ge", "Ge", "Si", "Si", "Ge", "Ge", "Si", "Si", "Ge", "Ge", "Si", "Si", "Ge", "Ge", "Si", "Si", "Ge", "Ge", "Si", "Si", "Ge", "Ge", "Si", "Si", "Ge", "Ge", "Ge", "Si", "Ge", "Si", "Si", "Ge", "Ge", "Zr", "Si", "Zr", "Zr", "Zr", "Os", "Ge", "Si", "Zr", "Os", "Os", "Os", "Zr", "Zr", "Zr", "Zr", "Zr", "Os", "Os", "Os", "Zr", "Zr", "Zr", "Os", "Os", "Os"], "cartesian_positions_angstrom": [[-4.779, 2.873, -16.97], [-7.285, 1.085, -16.97], [-2.104, 1.982, -16.866], [-7.333, 3.843, -16.858], [-4.712, 0.128, -16.869], [-2.089, 4.784, -16.834], [-0.494, 0.454, -14.93], [-3.575, 3.561, -14.939], [-6.054, 1.86, -14.571], [-0.982, 3.257, -14.112], [-3.213, 0.691, -14.03], [-5.986, 4.647, -14.064], [-7.856, 1.06, -12.217], [-5.061, 2.196, -12.319], [-2.051, 4.781, -12.139], [-2.519, 2.393, -11.894], [-4.429, 4.711, -11.883], [-7.497, 3.892, -11.653], [-5.806, 1.458, -9.868], [-1.946, 1.265, -9.769], [-7.686, 5.451, -9.752], [-3.98, 5.49, -9.741], [-5.91, 2.793, -7.869], [-1.953, 2.754, -7.866], [-7.854, 4.164, -7.764], [-3.926, 4.112, -7.817], [-3.919, -0.006, -5.888], [-0.004, 0.027, -5.847], [-5.878, 1.389, -5.904], [-1.965, 1.394, -5.883], [-1.96, 2.772, -3.921], [-5.881, 2.772, -3.921], [-3.921, 4.158, -3.921], [0.0, 4.158, -3.921], [0.0, 0.0, -1.96], [-3.921, 0.0, -1.96], [-1.96, 1.386, -1.96], [-5.881, 1.386, -1.96], [-5.881, 2.772, 0.0], [-1.96, 2.772, 0.0], [0.0, 4.158, 0.0], [-3.921, 4.158, 0.0], [-3.921, 0.0, 1.96], [0.0, 0.0, 1.96], [-5.881, 1.386, 1.96], [-1.96, 1.386, 1.96], [-1.96, 2.772, 3.921], [-5.881, 2.772, 3.921], [-3.921, 4.158, 3.921], [0.0, 4.158, 3.921], [0.022, 0.055, 5.809], [-3.935, -0.021, 5.923], [-1.99, 1.37, 5.861], [-5.861, 1.427, 5.937], [-7.856, 4.176, 7.691], [-2.068, 2.792, 7.79], [-3.955, 4.287, 8.006], [-5.814, 2.75, 7.996], [-0.185, 5.612, 9.656], [-2.345, 1.36, 9.7], [-5.518, 1.036, 9.93], [-7.805, 2.826, 10.104], [-5.222, 3.595, 10.57], [-2.545, 4.339, 10.53], [-6.908, 5.272, 12.142], [-3.54, 1.896, 12.205], [-6.446, 2.444, 12.45], [-4.254, 4.77, 12.508], [-1.015, 3.125, 12.771], [-2.388, 5.052, 14.502], [-5.058, 0.478, 14.645], [-7.653, 4.137, 14.705], [-2.382, 2.281, 14.708], [-7.673, 1.343, 14.71], [-5.032, 3.23, 14.712], [-1.106, 3.202, 17.061], [-6.321, 5.051, 17.081], [-3.716, 1.324, 17.03], [-1.096, 0.416, 17.042], [-6.33, 2.275, 17.053], [-3.704, 4.114, 17.026], [-7.625, 1.348, 19.436], [-5.023, 3.179, 19.426], [-2.404, 5.039, 19.374], [-7.635, 4.116, 19.448], [-5.009, 0.417, 19.451], [-2.407, 2.264, 19.426]]}}], "notes_on_the_results": {"notes": ["in its cell the two crystals have mixed, so the interface isn't abrupt: the barrier there is that of the mixed layer found, and not of the contact's own crystal and face, and the interface energy includes the heat of that reaction, as far as this thin cell and short search let it go", "the search could add or remove atoms at the chemical potentials given, as if from a reservoir, and the interface energy includes what that gained; had the two crystals been their only source, with pure elements left over, the same cells would give 1.04 J/m², or less if those elements reacted in turn"]}, "run_times": ["structure search with the learned potential PET-MAD, 5 runs (87 to 170 atoms): 409 to 764 s each on 16 vCPUs (AMD EPYC).", "r²SCAN relaxation in our DFT code (87 atoms): 117 s on 16 vCPUs (AMD EPYC).", "r²SCAN single point in our DFT code (87 atoms): 208 s on 16 vCPUs (AMD EPYC)."]}